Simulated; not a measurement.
{"formula": "NdS2", "space_group": "P2_1/c", "property": "band gap under pressure", "method": {"name": "r²SCAN, from cells of slightly less and more volume with the shape and atoms relaxed, at 0 K", "program": "our DFT code", "known_error": "In our tests of r²SCAN on nine mostly stiff crystals without moments, the gap's dE/d ln V was on average 1.0 eV from the measured one and its dE/dP 7 meV per GPa, though a soft crystal's error per GPa can be many times that; none of those tests used our PAW files with 4f in the core."}, "notes": ["With 4f held in the core, the band edges are those of the other electrons, and the real crystal may have a 4f level between them.", "The remaining notes are on the crystal's structure and ground state.", "Nd is calculated as trivalent, with its 4f electrons held in the core, so their moment and levels are left out. Its PAW file is pslibrary's, regenerated with an added f projector that was set by agreement with VASP."], "values": {"gap_slope_with_pressure_meV_per_GPa": -49.7, "gap_slope_with_log_volume_eV": 3.95, "least_direct_gap_slope_with_log_volume_eV": 3.47, "hydrostatic_bulk_modulus_GPa": 79.6}, "structure": {"cell": {"a": 8.13, "b": 4.052, "c": 8.074, "beta": 90.05}, "sites": [["Nd", "4e", 0.2244, 0.2099, 0.3704], ["S", "4e", 0.1328, 0.7383, 0.1255], ["S", "4e", 0.4973, 0.6545, 0.3928]], "relaxed_in": "r²SCAN", "starting_structure": "a calculated one from the Materials Project"}, "ground_state": {"method": "r²SCAN", "program": "our DFT code", "energy_above_hull_meV_per_atom": 0, "band_gap_eV": 0.64, "magnetic_order_without_4f_moments": "none"}, "notes_on_the_results": {"notes": ["With 2% less and more volume (steps of 0.02 in ln V), and the shape and atoms relaxed, the pressure changes by +1.67 and −1.51 GPa, which is a bulk modulus of 79.6 GPa. Each 1% of volume changes a by 0.25%, b by 0.36% and c by 0.39%, and the angles too.", "The r²SCAN gap changes by −81 meV when squeezed and by +77 meV when stretched, so dE/d ln V is 3.95 eV and dE/dP is −49.7 meV per GPa.", "The least direct gap changes by −70 meV when squeezed and by +69 meV when stretched, so its dE/d ln V is 3.47 eV and its dE/dP is −43.6 meV per GPa.", "The remaining notes are on the crystal's structure and ground state.", "At its size, the gap in r²SCAN is typically 20 to 40% too narrow, by our tests, and can be under half the real one."]}, "run_times": {"this_property": ["Our DFT code, r²SCAN relaxation in a fixed cell, 7 runs (12 atoms, 168 k-points): from 13 s (2 steps) to 23 s (4 steps) on 16 vCPUs (AMD EPYC), summing to 2.2 min.", "Our DFT code, r²SCAN single point with band energies, 3 runs (12 atoms, 80 k-points, bands at 46 k-points): 8 to 10 s each on 16 vCPUs (AMD EPYC), summing to 26 s.", "Together these used 42 vCPU-minutes."]}}